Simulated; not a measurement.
{"formula": "K2AuBi", "space_group": "Cmcm", "property": "refractive index and optical absorption", "method": {"name": "r²SCAN+rVV10 by independent particles, moved to HSE06's gap, without excitons, local fields, phonons or spin–orbit coupling", "program": "dft", "known_error": "In our tests on 54 crystals with direct gaps over 1.2 eV, it missed the refractive index measured below the gap by 3% on average, while Abbe numbers were about a quarter too high, and absorption near the edge was often only half the measured."}, "notes": ["If p, d or f levels of Au and Bi form a band edge, spin–orbit coupling mixes them, which can brighten a weak or forbidden transition, though not one that parity forbids, and can shrink the spread between polarisations.", "The onsets share the error of HSE06's gap. In our tests on 56 compounds of Tl, Pb or Bi, HSE06 without spin–orbit coupling missed the measured gap by 0.5 eV on average, and was usually too wide.", "The remaining notes are on the crystal's structure and ground state.", "With spin–orbit coupling a gap in r²SCAN+rVV10 is usually too narrow, so it needn't be nearer the real one than the gap without."], "caution": "Some of these results are doubtful; see the notes after them.", "structure": {"cell": {"a": 10.576, "b": 7.872, "c": 6.583}, "sites": [["K", "8g", 0.1702, 0.3214, 0.25], ["Au", "4a", 0, 0, 0], ["Bi", "4c", 0, 0.721, 0.25]], "relaxed_in": "r²SCAN+rVV10", "starting_structure": "a calculated one from the Materials Project"}, "values": {"refractive_index_at_long_wavelengths": 2.96, "electronic_permittivity": 8.74, "refractive_index_at_589_nm": 4.57, "refractive_index_at_589_nm_by_polarisation": {"along a": 3.12, "along b": 5.55, "along c": 4.72}, "birefringence_at_long_wavelengths": 0.817, "birefringence_at_589_nm": 2.432, "abbe_number": null, "onset_of_direct_absorption_at_1_per_μm_eV": 1.8, "onset_above_band_gap_eV": 0.35, "onset_of_direct_absorption_at_10_per_μm_eV": 2.1, "direct_absorption_at_589_nm_per_μm": 11, "efficiency_of_an_ideal_solar_cell_0.5_μm_thick_by_direct_absorption_percent": 21.9}, "ground_state": {"method": "r²SCAN+rVV10", "program": "dft", "energy_above_hull_meV_per_atom": 0, "magnetic_order": "none"}, "notes_on_the_results": {"notes": ["Every transition is moved up by 0.28 eV, which makes the least direct gap 1.58 eV, as in HSE06. The band gap in HSE06 is 1.45 eV, and without phonons nothing is absorbed between the two.", "The transition across r²SCAN+rVV10's least direct gap, at Γ, is weak: its Kane energy 2|p|²/m is 0.41 eV, as a mean over polarisations (1.2 along a, 0.00 along b and 0.00 along c). The first transition at that point whose mean Kane energy is 1 eV or more lies 0.44 eV higher.", "Some polarisation reaches 1 per μm at 1.64 eV, and at 1.98 eV all of them do, a spread of 0.34 eV. By axis, it is first reached at 1.64 eV along a, 1.90 eV along b and 1.98 eV along c.", "Up to 9 eV, the mean ε₂, smoothed, has peaks of 20 at 2.7 eV and 4.9 at 5.2 eV.", "Light of 589 nm lies above the direct gap, so the index there is the real part of a complex one, which we haven't tested and which can change fast with the wavelength. The mean index rises by 0.2497 from 656 to 486 nm, for an Abbe number of 14.4, which doesn't count, since the crystal absorbs at or near those wavelengths.", "Sunlight (AM1.5G) offers 30.7 mA/cm² above the band gap of 1.45 eV, of which a film 500 nm thick on a mirror, with no reflection at its front, absorbs 20.7 by direct transitions. With only the radiative loss of a perfect absorber with that gap, a film's efficiency would be 21.9%.", "Spin–orbit coupling, which is left out, narrows the least direct gap by 0.06 eV, and may move the onsets by as much.", "The remaining notes are on the crystal's structure and ground state.", "Spin–orbit coupling narrows the gap in r²SCAN+rVV10 little, if at all. In our tests on such compounds of Pb, Bi or Po, that gap was typically 20 to 30% narrower than HSE06's, which may itself be too wide."]}, "run_times": {"this_property": ["HSE06 single point with band energies (8 atoms, 64 k-points, bands at 2 k-points): 27 s on 16 vCPUs (AMD EPYC).", "r²SCAN+rVV10 single point with independent-particle optics, 2 runs (8 atoms, 72 k-points): 15 s (1 k-point for the optics, 14 empty bands) and 2.9 min (48 empty bands) on 4 vCPUs (AMD EPYC).", "Together these used 20 vCPU-minutes."]}}